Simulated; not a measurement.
{"formula": "C14H12MnN2O6", "space_group": "P2_1/c", "property": "magnetic ordering temperature, exchange couplings and magnons", "method": {"name": "r²SCAN+rVV10 fit to collinear orders' energies, with a classical Monte Carlo", "program": "The DFT code and UppASD 6.0.2", "known_error": "On insulators in our tests, it came within a quarter of the measured ordering temperature for 8 of 17, and was mostly too high."}, "notes": ["These values belong to the calculated collinear order, which may well not be the real one, and another order would have others.", "The couplings are from the energies of collinear orders, with the relaxed crystal held. 13 runs were made, in cells of up to 140 atoms. The k-meshes have 12 to 24 points.", "The model leaves out anisotropy, which can hold a collinear order against a small gain.", "The Curie–Weiss temperature is much rougher than an ordering temperature, and can have the wrong sign where couplings compete.", "A coupling's neighbours are the number of such pairs that an atom of its first site has, on average.", "With the same couplings, quantum spins S would have mean-field and Curie–Weiss temperatures (S + 1)/S times as large as these classical ones.", "For Cr, Mn, Fe and Ni, r²SCAN's couplings are about 1.2 to 2.2 times too strong (judging by Alaei et al., arXiv:2504.15764). Classical spins order too low, which partly hides that in the temperature.", "The remaining notes are on the crystal's structure and ground state.", "Without a U, the gap in r²SCAN+rVV10 of a compound with moments on an open d shell can be several times too narrow.", "r²SCAN+rVV10 can choose the wrong magnetic order, or give one to a crystal that really has none."], "caution": "Some of these results are doubtful; see the notes after them.", "structure": {"cell": {"a": 14.626, "b": 6.685, "c": 7.102, "beta": 89.34}, "sites": [["N", "4e", 0.491, 0.0857, 0.9685], ["H", "4e", 0.0322, 0.639, 0.89], ["H", "4e", 0.0779, 0.623, 0.0866], ["H", "4e", 0.2034, 0.6329, 0.3066], ["H", "4e", 0.2608, 0.0048, 0.2912], ["H", "4e", 0.3634, 0.7018, 0.4037], ["H", "4e", 0.4214, 0.0744, 0.3957], ["Mn", "2a", 0, 0, 0], ["C", "4e", 0.1282, 0.2268, 0.7322], ["C", "4e", 0.2232, 0.1857, 0.7919], ["C", "4e", 0.2517, 0.5116, 0.3237], ["C", "4e", 0.2841, 0.1561, 0.317], ["C", "4e", 0.34, 0.5506, 0.3791], ["C", "4e", 0.3727, 0.1943, 0.3738], ["C", "4e", 0.4006, 0.109, 0.9068], ["O", "4e", 0.0688, 0.714, 0.9806], ["O", "4e", 0.0698, 0.083, 0.743], ["O", "4e", 0.1077, 0.1019, 0.1748]], "relaxed_in": "r²SCAN+rVV10", "starting_structure": "a measured one from the Crystallography Open Database"}, "values": {"neel_temperature_K": null, "mean_field_temperature_K": null, "curie_weiss_temperature_K": -29, "model_keeps_the_order": false, "magnon_bandwidth_meV": null, "mean_spins_with_what_they_induce_μB": {"Mn": 5.0}, "chief_couplings": [{"pair": "Mn–Mn", "distance_Å": 4.88, "neighbours": 4, "spins": "opposed", "J_meV": -1.68}, {"pair": "Mn–Mn", "distance_Å": 6.69, "neighbours": 2, "spins": "parallel", "J_meV": -0.19}, {"pair": "Mn–Mn", "distance_Å": 14.63, "neighbours": 2, "spins": "parallel", "J_meV": -0.15}]}, "ground_state": {"method": "r²SCAN+rVV10", "program": "dft", "energy_above_hull_meV_per_atom": 212, "magnetic_order": "antiferromagnetic"}, "notes_on_the_results": {"notes": ["They are fitted to E = −Σ J e·e over pairs of unit vectors, so a positive J favours parallel spins. There are 4 couplings, out to 14.6 Å, which take in those of longer bonds. Of the couplings, 1 is too small to tell from none, and taken as none. The fit misses the energies by 0.10 meV per spin, where those energies span 7.0 meV per spin. So large a misfit could hide weak couplings that matter, so the results are rough.", "All of one atom's couplings add up to: Mn +6.06 meV. In such a sum each counts as positive where it favours this order. In the model, parallel spins lie 6.7 meV per spin above this order, with the structure held.", "Cooled in UppASD, the model ends in another collinear order, 0.29 meV per spin below this order. That gain is 8.8% of the cooled state's energy. In that state the Mn–Mn pairs at 14.63 Å that are parallel in this order have a mean cosine of −1.00.", "In a classical Monte Carlo (UppASD) the cooled state orders at 15 K, against 26 K in mean field. Since that state isn't the collinear order that was calculated, neither of its temperatures is given as a value."]}, "run_times": {"this_property": ["r²SCAN+rVV10 single point, 13 runs (spin-polarised): from 20 s (70 atoms, 24 k-points) to 47 s (140 atoms, 16 k-points) on 16 vCPUs (AMD EPYC), summing to 8.0 min.", "UppASD, classical Heisenberg Monte Carlo temperature scan with the model's ground state (2 spins and 8 couplings per cell, supercells of some thousands of spins): 29 s on 16 vCPUs (AMD EPYC).", "Together these used 2.3 vCPU-hours."]}}